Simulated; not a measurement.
{"formula": "Zr3NiPt2Ga2Al", "space_group": "Amm2", "property": "optical response and colour of a metal", "method": {"name": "r²SCAN", "program": "dft", "known_error": "In our tests on 21 metals, its reflectance near 633 nm missed the measured one by 4 percentage points in the median, but by 19 to 28 in copper, TiN and AuAl₂, and in an earlier test by 38 in VN."}, "notes": ["The spectrum is that of independent particles, without local fields or spin–orbit coupling. The free electrons' damping isn't calculated, but taken as 0.1 eV. The transitions between bands are smeared by 0.1 eV, and their lifetimes, which would smooth peaks and dips, are left out.", "A reflectance is a flat surface's at normal incidence, and the colour is that of its mirror reflection in daylight. They and ε are means over polarisations. The film is free-standing and has that mean ε, and the sunlight is AM1.5G. The sphere is far smaller than the wavelength, and a value for a range is a mean over photon energy.", "The lowest plasmon is taken as the first energy at which ε₁ rises through zero with an ε₂ under 2, or under 5 if that zero is sharp. The strongest peak of energy loss can lie far higher. Over 8 eV ε₁ often grazes zero, so the plasmon can be many eV wide, and another zero could have counted. Its energy hasn't been tested against measurement."], "caution": "Some of these results are doubtful; see the notes after them.", "structure": {"cell": {"a": 3.543, "b": 12.282, "c": 7.027}, "sites": [["Zr", "2a", 0, 0, 0], ["Zr", "4d", 0, 0.1987, 0.4113], ["Ni", "2a", 0, 0, 0.6078], ["Pt", "4e", 0.5, 0.1641, 0.1112], ["Ga", "4e", 0.5, 0.1249, 0.7295], ["Al", "2b", 0.5, 0, 0.3634]], "relaxed_in": "r²SCAN", "starting_structure": "a calculated one from the Open Quantum Materials Database"}, "values": {"unscreened_plasma_energy_of_free_electrons_eV": 3.18, "least_unscreened_plasma_energy_over_polarisations_eV": 0.81, "polarisation_of_plasmon_and_onset": "along a", "lowest_plasmon_eV": 16.34, "interband_onset_eV": null, "reflectance_percent": {"450 nm": 49, "550 nm": 53, "633 nm": 57, "650 nm": 58}, "permittivity_at_633_nm": {"ε1": 3.1, "ε2": 28}, "interband_ε2": {"0.5 eV": 6.0, "0.75 eV": 22, "1 eV": 32, "1.25 eV": 31, "1.5 eV": 29, "2 eV": 26, "3 eV": 16, "5 eV": 12}, "colour_CIELAB": {"L*": 78, "a*": 1, "b*": 4, "C*": 4}, "sunlight_absorbed_by_an_opaque_piece_percent": 44, "daylight_through_a_10_nm_film_percent": 20, "width_of_hyperbolic_range_eV": 0.42, "absorption_of_a_small_sphere_in_water_um2_per_um3": {"400 to 700 nm": 12, "700 to 1350 nm": 3.7}, "mean_interband_ε2_from_800_to_2500_nm": 26}, "ground_state": {"method": "r²SCAN", "program": "dft", "energy_above_hull_meV_per_atom": 9, "magnetic_order": "none"}, "notes_on_the_results": {"notes": ["The free electrons' plasma energy is 3.18 eV (5.4 along a, 0.9 along b and 0.8 along c). The plasmon is given for light polarised along a, where the crystal conducts best. That polarisation's ε₁ first rises through zero at 0.87 eV, but with an ε₂ of 25 that is too damped to count as a plasmon. The lowest zero that is sharp, or has little loss, is the plasmon at 16.34 eV.", "Up to 8 eV, the mean ε₂ of the transitions between bands has a local peak of 37 at 1.1 eV. For light polarised along a, the ε₂ of the transitions between bands is already over 1 at 0.3 eV, the lowest energy that is looked at, so no onset is given. A clear window, in which it stays under 1 just above the plasmon, is looked for only where the plasmon lies under 5 eV.", "At 633 nm, by axis, ε is −0.61 + 18i along a, 3.4 + 33i along b and 6.6 + 32i along c. Depending on the polarisation, it reflects 53% along a, 60% along b and 58% along c, a contrast of 7 points.", "The absorption of a small sphere of it in water has no strong, clear peak between 0.5 and 5 eV, but rises to 45 μm² per μm³ by 5 eV. The sphere's plasmon needs ε₁ near −3.5 and a small ε₂.", "From 0.3 eV, the lowest energy that is looked at, to 0.72 eV the crystal is hyperbolic: ε₁ is negative for one polarisation and positive for another, and in both larger in size than ε₂. The loss matters least at 0.50 eV, where ε is −82 + 26i along a, 46 + 8.1i along b and 45 + 7.2i along c. Its upper end is set by the negative ε₁, and just beyond it ε is −14 + 16i along a.", "Its free electrons move almost only along one direction. Such a metal often opens a gap by a Peierls distortion, which needs a larger cell or less symmetry than the relaxation allows."]}, "run_times": {"this_property": ["r²SCAN single point with independent-particle optics (9 atoms, 400 k-points, 200-point k-mesh for the optics, 137 bands, k·p interpolation between the k-points): 2.2 min on 4 vCPUs (AMD EPYC)."]}}